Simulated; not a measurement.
{"formula": "SrW2O6", "space_group": "C2/m", "property": "shifts of the vibrations at Γ with pressure", "method": {"name": "harmonic modes at Γ, from force constants by displacements in r²SCAN+U, in cells with 2% less and more volume, with the shape and atoms relaxed, in the same magnetic order", "program": "The DFT code, with our own scripts for the modes and their slopes", "known_error": "We haven't tested a magnet's slopes against measurement, but in 14 insulators without moments, half of 62 measured slopes, all under 10 cm⁻¹ per GPa, were met within 0.4."}, "notes": ["A Grüneisen parameter is −d ln ν/d ln V, and a slope is that times the frequency over the bulk modulus, both at zero pressure and 0 K.", "In our tests, two codes' Grüneisen parameters differed by up to 0.15 for lines above 170 cm⁻¹, and mostly by up to 0.4 for those from 90 to 150, and none under 90 was compared. For a line near 90 cm⁻¹ that pressure softens fast, they were −5.9 and −4.4.", "Polar modes are taken at their transverse frequencies.", "The cell's angles change too, so the axes' changes needn't add up to the volume's.", "The values leave out spin–orbit coupling.", "The remaining notes are on the crystal's structure and ground state.", "The gap in r²SCAN+U may be too narrow, but a U on Mo or W can also open a gap in a crystal that is really a metal.", "The magnetic orders were compared without spin–orbit coupling, which is strong on W, and can change which is lowest.", "r²SCAN+U can choose the wrong magnetic order, or give one to a crystal that really has none.", "A U can give moments to a compound with one d electron that really has none, as it does the metal SrVO₃, and VO₂, whose ions really pair."], "caution": "The crystal's structure or ground state is in some doubt; see the notes after the results.", "structure": {"cell": {"a": 5.118, "b": 9.613, "c": 5.268, "beta": 92.09}, "sites": [["Sr", "2a", 0, 0, 0], ["W", "4h", 0, 0.3416, 0.5], ["O", "4i", 0.3828, 0, 0.7075], ["O", "8j", 0.191, 0.1863, 0.2993]], "relaxed_in": "r²SCAN+U (U = 3 eV on W)", "starting_structure": "a calculated one from the Alexandria database"}, "values": {"highest_mode_slope_cm-1_per_GPa": 2.9, "highest_mode_gruneisen_parameter": 0.32, "least_gruneisen_parameter_of_modes_from_50_cm-1": -0.26, "modes": [{"frequency_cm-1": 88, "symmetry": "Bg", "allowed_in": "Raman", "gruneisen_parameter": -0.1, "slope_cm-1_per_GPa": -0.2, "kinetic_energy_and_motion": "W 96%"}, {"frequency_cm-1": 115, "symmetry": "Bu", "allowed_in": "infrared", "gruneisen_parameter": 2.4, "slope_cm-1_per_GPa": 3.2, "kinetic_energy_and_motion": "Sr 78%"}, {"frequency_cm-1": 122, "symmetry": "Au", "allowed_in": "infrared", "gruneisen_parameter": 3.8, "slope_cm-1_per_GPa": 5.3, "kinetic_energy_and_motion": "Sr 84%"}, {"frequency_cm-1": 131, "symmetry": "Bu", "allowed_in": "infrared", "gruneisen_parameter": 0.7, "slope_cm-1_per_GPa": 1.1, "kinetic_energy_and_motion": "Sr 73%, O 19%"}, {"frequency_cm-1": 184, "symmetry": "Ag", "allowed_in": "Raman", "gruneisen_parameter": 0.26, "slope_cm-1_per_GPa": 0.6, "kinetic_energy_and_motion": "O 100%"}, {"frequency_cm-1": 194, "symmetry": "Bg", "allowed_in": "Raman", "gruneisen_parameter": -0.26, "slope_cm-1_per_GPa": -0.6, "kinetic_energy_and_motion": "O 58%, W 42%"}, {"frequency_cm-1": 223, "symmetry": "Bu", "allowed_in": "infrared", "gruneisen_parameter": 0.87, "slope_cm-1_per_GPa": 2.3, "kinetic_energy_and_motion": "O 73%, Sr 15%"}, {"frequency_cm-1": 246, "symmetry": "Ag", "allowed_in": "Raman", "gruneisen_parameter": 0.34, "slope_cm-1_per_GPa": 1.0, "kinetic_energy_and_motion": "W 90%"}, {"frequency_cm-1": 262, "symmetry": "Bu", "allowed_in": "infrared", "gruneisen_parameter": -0.04, "slope_cm-1_per_GPa": -0.1, "kinetic_energy_and_motion": "O 85%"}, {"frequency_cm-1": 267, "symmetry": "Bg", "allowed_in": "Raman", "gruneisen_parameter": 0.46, "slope_cm-1_per_GPa": 1.4, "kinetic_energy_and_motion": "W 54%, O 46%"}, {"frequency_cm-1": 300, "symmetry": "Au", "allowed_in": "infrared", "gruneisen_parameter": -0.04, "slope_cm-1_per_GPa": -0.1, "kinetic_energy_and_motion": "O 91%"}, {"frequency_cm-1": 303, "symmetry": "Ag", "allowed_in": "Raman", "gruneisen_parameter": 0.33, "slope_cm-1_per_GPa": 1.2, "kinetic_energy_and_motion": "O 93%"}, {"frequency_cm-1": 382, "symmetry": "Au", "allowed_in": "infrared", "gruneisen_parameter": 1.48, "slope_cm-1_per_GPa": 6.5, "kinetic_energy_and_motion": "O 91%; stretches W–O"}, {"frequency_cm-1": 428, "symmetry": "Bu", "allowed_in": "infrared", "gruneisen_parameter": 1.09, "slope_cm-1_per_GPa": 5.4, "kinetic_energy_and_motion": "O 94%; stretches W–O"}, {"frequency_cm-1": 475, "symmetry": "Bg", "allowed_in": "Raman", "gruneisen_parameter": 0.8, "slope_cm-1_per_GPa": 4.4, "kinetic_energy_and_motion": "O 99%; stretches W–O"}, {"frequency_cm-1": 523, "symmetry": "Ag", "allowed_in": "Raman", "gruneisen_parameter": 0.88, "slope_cm-1_per_GPa": 5.3, "kinetic_energy_and_motion": "O 100%; stretches W–O"}, {"frequency_cm-1": 524, "symmetry": "Bu", "allowed_in": "infrared", "gruneisen_parameter": 0.68, "slope_cm-1_per_GPa": 4.1, "kinetic_energy_and_motion": "O 93%; stretches W–O"}, {"frequency_cm-1": 534, "symmetry": "Au", "allowed_in": "infrared", "gruneisen_parameter": 0.62, "slope_cm-1_per_GPa": 3.9, "kinetic_energy_and_motion": "O 99%; stretches W–O"}, {"frequency_cm-1": 539, "symmetry": "Bg", "allowed_in": "Raman", "gruneisen_parameter": 0.61, "slope_cm-1_per_GPa": 3.8, "kinetic_energy_and_motion": "O 100%; stretches W–O"}, {"frequency_cm-1": 602, "symmetry": "Bu", "allowed_in": "infrared", "gruneisen_parameter": 0.39, "slope_cm-1_per_GPa": 2.7, "kinetic_energy_and_motion": "O 88%; stretches W–O"}, {"frequency_cm-1": 646, "symmetry": "Bg", "allowed_in": "Raman", "gruneisen_parameter": 0.6, "slope_cm-1_per_GPa": 4.5, "kinetic_energy_and_motion": "O 95%; stretches W–O"}, {"frequency_cm-1": 652, "symmetry": "Ag", "allowed_in": "Raman", "gruneisen_parameter": 0.67, "slope_cm-1_per_GPa": 5.1, "kinetic_energy_and_motion": "O 97%; stretches W–O"}, {"frequency_cm-1": 737, "symmetry": "Ag", "allowed_in": "Raman", "gruneisen_parameter": 0.4, "slope_cm-1_per_GPa": 3.4, "kinetic_energy_and_motion": "O 100%; stretches W–O"}, {"frequency_cm-1": 765, "symmetry": "Au", "allowed_in": "infrared", "gruneisen_parameter": 0.32, "slope_cm-1_per_GPa": 2.9, "kinetic_energy_and_motion": "O 100%; stretches W–O"}], "bulk_modulus_GPa": 86, "percent_change_of_axes_for_1_percent_of_volume": {"a": 0.17, "b": 0.11, "c": 0.72}}, "ground_state": {"method": "r²SCAN+U", "program": "dft", "energy_above_hull_meV_per_atom": 80, "magnetic_order": "ferromagnetic", "kind_of_order_is_decided_in_this_method": false}, "notes_on_the_results": {"notes": ["A separate calculation of its harmonic spectrum, by frozen waves, found no imaginary mode at its own wavevectors.", "The remaining notes are on the crystal's structure and ground state.", "Started from a learned potential's guess instead, DFT relaxes the crystal into another form, with space group C2/m and 14.03 Å³ per atom, which is 4 meV per atom lower.", "The magnetic order is undecided, since the lowest states are too close to rank with confidence.", "The gap depends on the order: in r²SCAN+U and on the same k-points, another state, with opposed spins and no net moment, has a gap that is 0.14 eV wider.", "A U works against bonds between atoms of Mo or W, and favours moments in their place. In this crystal, atoms of Mo or W have moments, and their polyhedra share edges or faces. Not all such neighbours really bond. But if these do, their moments, their couplings and the gap may be false, and a form with shorter bonds may be more stable. An oxide may also seem much more stable than it is: of 36 with such moments, the U lowered the energy above the hull in 28, and by over 100 meV per atom in 11."]}, "run_times": {"this_property": ["r²SCAN+U relaxation in a fixed cell, 7 runs (9 atoms, 300 k-points, spin-polarised): from 15 s (4 steps) to 25 s (6 steps) on 16 vCPUs (AMD EPYC), summing to 2.3 min.", "r²SCAN+U finite-difference Γ-point phonons with their ground state, 3 runs (9 atoms, 120 k-points, spin-polarised): 84 to 95 s each on 16 vCPUs (AMD EPYC), summing to 4.5 min.", "Together these used 1.8 vCPU-hours."]}}